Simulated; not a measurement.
{"formula": "V14MoRu", "space_group": "P4/mmm", "property": "orbital make-up of the electronic states", "method": {"name": "r²SCAN, with Löwdin's projections of the states", "program": "our DFT code", "known_error": "In our tests on 61 crystals, our DFT code and VASP agreed within 0.05 eV on a centre and 1 point on a share nine times in ten, but another choice of orbitals often changes a share by 10 to 60% of itself, and typically moves a centre by 0.1 eV, or by 0.3 for an early metal's d and 0.7 for a metal's p."}, "notes": ["Our DFT code projects the states on free atoms' orbitals, made orthogonal by Löwdin's method, and our own script averages over energy, so counts and shares are approximate.", "A shell's centre is the mean energy of the middle 80% of its filled states, over all its element's atoms, and its marks are the means around their 10% and 90% points. Its count includes its share of the bonds, so a formally empty shell has one too.", "Energies are from the Fermi level, and states are counted down to −12 eV, or −17 for V 3d and Mo 4d. A shell may have gaps between its marks, so its centre is a mean and needn't be a level. Weight in a distant band can pull a mark far out, and the centre too.", "Densities of states are of both spins, and are converged to about 5%, except beside narrow peaks and in dips. Those at the Fermi level are averaged over about 0.1 eV, so beside a steep edge they take in its tail.", "The rest of the states lies in shells that aren't named, such as most elements' outer s, or in no orbital, as between the atoms. Most metals' empty p shells aren't projected on, so their neighbours' counts and shares take in part of that weight.", "The remaining notes are on the crystal's structure and ground state.", "r²SCAN can give a metal moments that are too large, or that the real one lacks, and can choose the wrong order."], "structure": {"cell": {"a": 5.979, "c": 5.991}, "sites": [["V", "1a", 0, 0, 0], ["V", "1c", 0.5, 0.5, 0], ["V", "2e", 0, 0.5, 0.5], ["V", "2f", 0, 0.5, 0], ["V", "8r", 0.2513, 0.2513, 0.2487], ["Mo", "1b", 0, 0, 0.5], ["Ru", "1d", 0.5, 0.5, 0.5]], "relaxed_in": "r²SCAN", "starting_structure": "a calculated one from the Alexandria database"}, "values": {"filled_shells": {"V 3d": {"electrons_per_atom": 4.0, "centre_eV": -1.42, "lower_mark_eV": -3.2, "upper_mark_eV": -0.3}, "Mo 4d": {"electrons_per_atom": 5.5, "centre_eV": -2.26, "lower_mark_eV": -3.6, "upper_mark_eV": -0.7}, "Ru 4d": {"electrons_per_atom": 7.3, "centre_eV": -3.08, "lower_mark_eV": -4.0, "upper_mark_eV": -1.4}}, "states_at_the_fermi_level_per_eV_per_atom": 1.32, "mean_states_per_eV_per_atom_in_ranges_from_the_fermi_level": {"−1.5 to 0 eV": 1.61, "−0.3 to 0 eV": 1.57, "0 to 0.3 eV": 1.07, "0 to 1.5 eV": 0.74}, "shares_at_the_fermi_level_percent": {"V 3d": 83, "Mo 4d": 2, "Ru 4d": 1, "the rest": 13}, "states_at_the_fermi_level_per_eV_per_atom_of_its_element": {"V 3d": 1.26, "Mo 4d": 0.5, "Ru 4d": 0.3}}, "ground_state": {"method": "r²SCAN", "program": "our DFT code", "energy_above_hull_meV_per_atom": 13, "magnetic_order": "ferromagnetic"}, "notes_on_the_results": {"notes": ["Within 1.5 eV of the Fermi level the density of states, per eV and atom and averaged over about 0.1 eV, is highest (1.81) at −0.60 eV. It stays above half of that from −1.93 to +0.28 eV, which reaches beyond those 1.5 eV. Within 1.5 eV of the Fermi level it is lowest (0.44) at +0.70 eV."]}, "run_times": {"this_property": ["Our DFT code, r²SCAN single point with density of states (16 atoms, 6×6×6 k-mesh, 11×11×11 k-mesh for the density of states, spin-polarised): 62 s on 16 vCPUs (AMD EPYC)."]}}